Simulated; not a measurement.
{"formula": "CsBa2SnS4Cl", "space_group": "P2_1/c", "property": "the gap and the moments in a hybrid functional", "method": {"name": "a hybrid functional, starting from the crystal as relaxed in r²SCAN+rVV10", "program": "dft", "settings": {"hybrid": "r2SCAN0"}, "run_in": "r²SCAN0", "as_run": ["The DFT code calculated the crystal as relaxed in r²SCAN+rVV10, with no atom moved, in r²SCAN0, which has 25% exact exchange at every range, with the rest of exchange and correlation from r²SCAN."], "in_general": "Bands and any moments are made self-consistent in the hybrid from the ground state's magnetic order, with atoms held and without spin–orbit coupling. The less a crystal screens, the more exact exchange it needs. In our tests against 125 nonmagnetic solids' measured gaps, HSE06 was mostly nearer where PBE0 gave under 5 eV, which averaged 0.5 too wide. PBE0 was nearer above. Beyond 6.5 eV both fell short. The DFT code gives the levels and the moments, and our own scripts find the band edges among them."}, "notes": ["The DFT code calculated the crystal as relaxed in r²SCAN+rVV10, with no atom moved, in r²SCAN0, which has 25% exact exchange at every range, with the rest of exchange and correlation from r²SCAN."], "structure": {"cell": {"a": 9.986, "b": 8.824, "c": 12.534, "beta": 90.74}, "sites": [["Cs", "4e", 0.0214, 0.0844, 0.328], ["Ba", "4e", 0.2473, 0.6032, 0.4769], ["Ba", "4e", 0.4798, 0.0936, 0.3219], ["Sn", "4e", 0.2576, 0.1883, 0.5995], ["S", "4e", 0.06, 0.1746, 0.0582], ["S", "4e", 0.2809, 0.1279, 0.7852], ["S", "4e", 0.2828, 0.5387, 0.9991], ["S", "4e", 0.4466, 0.1585, 0.0619], ["Cl", "4e", 0.2832, 0.6713, 0.7262]], "relaxed_in": "r²SCAN+rVV10", "starting_structure": "a measured one from the Crystallography Open Database"}, "values": {"band_gap_by_r²SCAN0_in_eV": 4.77}, "notes_on_the_results": {"notes": ["Band gap (r²SCAN0): 4.77 eV, direct, at Γ. r²SCAN+rVV10's own gap is 3.14 eV, from Γ to a point near k = (0.01, 0.44, 0.07), and its least direct gap is 3.15 eV. Here k is in the reciprocal axes of the conventional cell."]}, "run_times": {"this_calculation": ["r²SCAN0 single point with band energies (36 atoms, 4 k-points, bands at 7 k-points): 98 s on 32 vCPUs (Intel Xeon)."]}}